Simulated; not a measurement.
{"formula": "SrOs4Sb12", "space_group": "Im-3", "property": "electric field gradients and quadrupole couplings", "method": {"name": "r²SCAN", "program": "dft", "known_error": "These runs use's own PAW data, which differ from the ground state's."}, "notes": ["The gradients are for atoms at rest. Vzz is the tensor's principal value of largest size. A coupling is the size of eQVzz/h, for the isotope's tabulated quadrupole moment Q (Stone, IAEA, INDC(NDS)-0833, 2021).", "Spin–orbit coupling is left out, which can move the gradients at and beside Os and Sb. In our tests it moved some heavy elements' by next to nothing, and Bi's in Bi₂Se₃ by over half.", "We haven't compared a gradient at Os with measurement, so the known error doesn't cover it."], "caution": "Some of these results are doubtful; see the notes after them.", "values": {"sites": {"Sr": {"Vzz_1e21_V_per_m2": 0.0}, "Os": {"Vzz_1e21_V_per_m2": 12.9, "asymmetry": 0.0, "Vzz_axis": "along ⟨111⟩", "isotope": "189Os", "quadrupole_coupling_size_MHz": 268, "highest_NQR_line_MHz": 134}, "Sb": {"Vzz_1e21_V_per_m2": -21.0, "asymmetry": 0.43, "isotope": "121Sb", "quadrupole_coupling_size_MHz": 276, "highest_NQR_line_MHz": 80.1}}}, "structure": {"cell": {"a": 9.384}, "sites": [["Sr", "2a", 0, 0, 0], ["Os", "8c", 0.25, 0.25, 0.25], ["Sb", "24g", 0, 0.1574, 0.342]], "relaxed_in": "r²SCAN", "starting_structure": "a calculated one from the Open Quantum Materials Database"}, "ground_state": {"method": "r²SCAN", "program": "dft", "energy_above_hull_meV_per_atom": 0, "magnetic_order": "none"}, "notes_on_the_results": {"notes": ["Among the atoms of Os, Vzz lies along 4 different directions.", "By Löwdin's projections in the DFT code, Os's d orbitals hold 7.36 electrons, and dxy + dx²−y² − (dxz + dyz)/2 − dz² is +0.04, with z along the axis of Vzz. These counts move charge from anions to cations, so they compare only between sites with like neighbours, and to about 0.03 electron. A positive imbalance makes Vzz more positive, but uneven p orbitals, which aren't counted, often outweigh it.", "At Sb, a coarser mesh of k-points may change the gradient by up to a quarter, or by 0.04 × 10²¹ V/m² where it is small.", "The remaining notes are on the crystal's structure and ground state.", "The ground state's Fermi level lies about 0.8 eV below a gap of about 0.7 eV, with 2 holes between them for every 17 atoms."]}, "run_times": {"this_property": ["r²SCAN single point with electric field gradients (17 atoms, 8×8×8 k-mesh): 56 s on 4 vCPUs (Intel Xeon).", "r²SCAN single point with electric field gradients on a coarser k-mesh as a check (17 atoms, 6×6×6 k-mesh): 72 s on 4 vCPUs (Intel Xeon).", "r²SCAN single point (17 atoms, 6×6×6 k-mesh): 25 s on 4 vCPUs (AMD EPYC).", "Together these used 10 vCPU-minutes."]}}